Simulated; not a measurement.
{"formula": "VPdPt", "space_group": "Imm2", "property": "magnetic ordering temperature, exchange couplings and magnons", "method": {"name": "r²SCAN linear response, with a classical Monte Carlo", "program": "The DFT code and UppASD 6.0.2"}, "notes": ["The spins are turned slightly, with all the electrons free to relax, and the energy is mapped on E = −Σ J e·e over pairs of unit vectors, so a positive J favours parallel spins.", "The response is on a k-mesh of 972 points, with 72 empty bands and a smearing of 0.1 eV.", "The model leaves out anisotropy, which can hold a collinear order against a small gain.", "The Curie–Weiss temperature is much rougher than an ordering temperature, and can have the wrong sign where couplings compete.", "A coupling's neighbours are the number of such pairs that an atom of its first site has, on average.", "The values leave out spin–orbit coupling."], "caution": "Some of these results are doubtful; see the notes after them.", "structure": {"cell": {"a": 2.735, "b": 3.816, "c": 8.312}, "sites": [["V", "2a", 0, 0, 0], ["Pd", "2a", 0, 0, 0.334], ["Pt", "2a", 0, 0, 0.6594]], "relaxed_in": "r²SCAN", "starting_structure": "a calculated one from the Open Quantum Materials Database"}, "values": {"neel_temperature_K": null, "mean_field_temperature_K": null, "curie_weiss_temperature_K": -639, "model_keeps_the_order": false, "magnon_bandwidth_meV": null, "mean_spins_with_what_they_induce_μB": {"V": 1.25}, "chief_couplings": [{"pair": "V–V", "distance_Å": 2.73, "neighbours": 2, "spins": "opposed", "J_meV": -49.9}, {"pair": "V–V", "distance_Å": 3.82, "neighbours": 2, "spins": "opposed", "J_meV": -14.5}, {"pair": "V–V", "distance_Å": 4.69, "neighbours": 4, "spins": "parallel", "J_meV": -1.9}, {"pair": "V–V", "distance_Å": 4.77, "neighbours": 4, "spins": "opposed", "J_meV": -2.8}, {"pair": "V–V", "distance_Å": 4.77, "neighbours": 4, "spins": "parallel", "J_meV": -1.2}, {"pair": "V–V", "distance_Å": 6.14, "neighbours": 4, "spins": "opposed", "J_meV": -1.0}, {"pair": "V–V", "distance_Å": 6.14, "neighbours": 4, "spins": "parallel", "J_meV": -0.4}, {"pair": "V–V", "distance_Å": 7.2, "neighbours": 8, "spins": "half opposed", "J_meV": -2.3}]}, "ground_state": {"method": "r²SCAN", "program": "dft", "energy_above_hull_meV_per_atom": 12, "magnetic_order": "antiferromagnetic"}, "notes_on_the_results": {"notes": ["With all its spins parallel, the crystal lies 73 meV per spin above this order in r²SCAN, which is far less than in the model. So its spins don't follow the model, and none of these values can be relied on.", "In this calculation it is a metal.", "All of one atom's couplings add up to: V +146 meV. In such a sum each counts as positive where it favours this order. The model fades them out between 7 and 14 Å, and each sum is of the faded ones, though the chief couplings are given whole. Pairs that the crystal's symmetry relates have different couplings in this order, which no Heisenberg model on a rigid lattice would give. The couplings are therefore averaged for all but the magnons, and then add up to: V +134 meV. In the model, parallel spins lie 149 meV per spin above this order, with the structure held.", "Cooled in UppASD, the model ends in a spiral or canted state, 0.35 meV per spin below this order. That gain is 0.5% of the cooled state's energy. In that state the V–V pairs at 7.20 Å that are opposed in this order have a mean cosine of 0.00, and the V–V pairs at 7.20 Å that are parallel in this order have a mean cosine of 0.00.", "In a classical Monte Carlo (UppASD) the cooled state orders at 220 K, against 520 K in mean field. Since that state isn't the collinear order that was calculated, neither of its temperatures is given as a value. Couplings from small turns may not hold so far from the calculated order, so they suggest only that turning some spins would lower it. In one direction its order has next to no stiffness, since its layers or chains are hardly coupled or since couplings cancel, and a lone layer or chain of such spins never quite orders. So the Monte Carlo's figure is only an estimate: the temperature at which the order spreads across the finite sample that was simulated, or across one of its layers. Whether and where the real crystal orders would depend on its anisotropy and on quantum fluctuations, which are left out.", "The remaining notes are on the crystal's structure and ground state.", "The crystal lies 12 meV per atom above another structure of this formula, one from our own calculations in space group Cmcm.", "Only some starts reach its moments, and DFT often gives such a metal moments that the real one lacks, so this one's may not be real.", "In its magnetic order, a distortion strains the crystal by up to 0.2%, which is averaged out in the structure that is given."]}, "run_times": {"this_property": ["r²SCAN single point (6 atoms, 192 k-points, spin-polarised, light settings): 16 s on 4 vCPUs (AMD EPYC).", "r²SCAN single point with exchange couplings (6 atoms, 972 k-points, spin-polarised): 21 min on 16 vCPUs (AMD EPYC).", "UppASD, classical Heisenberg Monte Carlo temperature scan with the model's ground state and spin waves (2 spins and 250 couplings per cell, supercells of some thousands of spins): 55 s on 16 vCPUs (AMD EPYC).", "Together these used 5.9 vCPU-hours."]}}